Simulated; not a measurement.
{"formula": "Sr2MgMoO6", "space_group": "I4/m", "property": "point defect", "of": {"defect": "Mg on Sr's site"}, "method": {"name": "HSE06 supercell at one k-point, with the atoms held where r²SCAN left them after a search in PBEsol, and corrected for its size", "program": "VASP 6.6.1, with our DFT code for the band gap and the permittivities, and pydefect 0.10.1 for the correction", "known_error": "This sort of defect wasn't checked systematically, but donors' levels deeper than 0.1 eV were 0.3 eV from measured ones on average, and anion vacancies' 0.5 eV."}, "notes": ["Charges from +4 to −2 were calculated, in a supercell of 60 atoms whose images lie 9.6 Å apart. There, at one mean-value k-point, away from Γ, VASP relaxed 24 defect structures with PBEsol, and then, with r²SCAN, the best at each charge that the defect held. A relaxation stops, often at its first step in the second functional, once it is predicted to gain under 4 meV more in the first or 8 meV in the second, and that gain is counted. One that runs out of steps may have up to 50 meV left. The size correction (after Kumagai and Oba) uses a static permittivity of 21 to 25 by axis.", "An electron that might trap itself beside it wasn't sought. This Mg has no valence electron left to give once the defect's charge is 0, so at +2 the further holes are on the host's atoms. Only the nearest neighbours are listed, so longer bonds may be left out.", "The remaining notes are on the crystal's structure and ground state.", "A measured crystal that otherwise matches it is reported with a distortion to a lower symmetry, which the calculated one lacks.", "The gap in r²SCAN is typically 20 to 30% too narrow, by our tests."], "caution": "Some of these results are doubtful; see the notes after them.", "values": {"host_band_gap_eV": 3.54, "stable_charges": [3, 2, 0], "transition_levels": [{"charges": "+3/+2", "above_valence_band_eV": 0.69, "below_conduction_band_eV": 2.85}, {"charges": "+2/0", "above_valence_band_eV": 1.21, "below_conduction_band_eV": 2.34}]}, "structure": {"cell": {"a": 5.559, "c": 7.96}, "sites": [["Sr", "4d", 0, 0.5, 0.25], ["Mg", "2a", 0, 0, 0], ["Mo", "2b", 0, 0, 0.5], ["O", "4e", 0, 0, 0.259], ["O", "8h", 0.2239, 0.2946, 0]], "relaxed_in": "r²SCAN", "starting_structure": "a calculated one from the Materials Project"}, "ground_state": {"method": "r²SCAN", "program": "our DFT code", "energy_above_hull_meV_per_atom": 0, "magnetic_order": "none"}, "notes_on_the_results": {"notes": ["VASP then ran HSE06 on four of the defect's structures and on the perfect cell, with the atoms held. Those are the states that were stable in r²SCAN or might become so, and the hybrid hasn't tested any other charge. The valence-band top is the perfect cell's highest level, moved by r²SCAN's step from its k-point to the true top, and the gap of 3.5 eV is HSE06's by our DFT code.", "As the Fermi level rises through the gap, the defect's charge goes from +3 to +2, then 0. (+3/+2) lies 0.69 eV above the valence-band top and 2.85 eV below the conduction-band bottom. (+2/0) lies 1.21 eV above the valence-band top and 2.34 eV below the conduction-band bottom. It takes more than one electron at once (negative U), and there the charge +1 lies 0.68 eV higher. No negative state was found to be stable in the gap.", "Counting from the valence-band top, the study from r²SCAN's energies, in the same gap, has (+3/+2) at 0.66 eV; (+2/0) at 1.06 eV.", "At a charge of 0, it has 6 O at 2.06 to 2.65 Å, where Sr had 12 O at 2.61 to 3.00 Å (of which 6 O are now 3.32 to 3.53 Å away), and lies 0.8 Å off the site. At a charge of +2, it has 6 O at 2.07 to 3.06 Å, where Sr had 12 O at 2.61 to 3.00 Å (of which 6 O are now 2.97 to 3.48 Å away), and lies 0.7 Å off the site, and one O atom has moved 1.5 Å towards the defect's site, and two O have formed a bond of 1.51 Å. At a charge of +3, with one unpaired electron and 87% of the atoms' spin on two O, it has 7 O at 2.05 to 3.04 Å, where Sr had 12 O at 2.61 to 3.00 Å (of which 5 O are now 2.99 to 3.52 Å away), and lies 0.8 Å off the site, and one O atom has moved 1.6 Å towards the defect's site, and two O have formed a bond of 1.36 Å.", "At a charge of +3, HSE06 leaves a force of 1.9 eV/Å, net of any in the perfect cell, on an atom, so that state might gain up to some tenths of an eV by relaxing.", "In the study in r²SCAN, but for the move of the valence-band top to HSE06's, the last hole at a charge of +3 and +2 is bound hardly more deeply, if at all, than one that traps itself in the perfect crystal, which gains 0.55 eV with its self-interaction avoided. So it may belong or pass to the host, and those charges may not be stable. In such a compound of Mo, HSE06's gap may be too wide as well as too narrow, and the levels' depths err with it."]}, "run_times": {"this_property": ["Our DFT code, r²SCAN single point (10 atoms, 4×4×4 k-mesh): 7 s on 4 vCPUs (AMD EPYC).", "Our DFT code, HSE06 single point with band energies (10 atoms, 4×4×4 k-mesh, bands at 3 k-points): 27 s on 16 vCPUs (AMD EPYC).", "Our DFT code, r²SCAN single point with band energies (10 atoms, 6×6×6 k-mesh, bands at 4 k-points): 8 s on 4 vCPUs (AMD EPYC).", "Our DFT code, r²SCAN DFPT Γ-point phonons, permittivity and Born charges with their ground state (10 atoms, 5×5×5 k-mesh, further k-points of its own for the field's response): 13 s on 16 vCPUs (AMD EPYC).", "pydefect, finite-size charge corrections, 39 runs: 2 to 4 s each on 4 vCPUs, summing to 1.7 min.", "Its runs, timed or not, include those on the perfect crystal, and the semilocal search for the defect's structures."]}}